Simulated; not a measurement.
{"formula": "CsRbAuH3", "space_group": "P6_3/mmc", "property": "effective masses", "method": {"name": "r²SCAN without spin–orbit coupling or phonons, as the bare bands' conductivity masses, averaged over each edge's carriers at 300 K", "program": "The DFT code and BoltzTraP2 26.3.1", "known_error": "In our tests against HSE06 with spin–orbit coupling, r²SCAN's mean masses were 8% off for the electrons of 12 semiconductors and 13% off for the holes of nine, which were mostly too light."}, "notes": ["A carrier's mass is the harmonic mean over directions.", "The distance to the next band is the least at one k-point, among the states within 0.1 eV of the edge.", "Spin–orbit coupling on its heavy atoms can change the masses markedly.", "Coordinates of k are in the reciprocal axes of the conventional cell.", "The remaining notes are on the crystal's structure and ground state.", "The gap in r²SCAN is typically 20 to 30% too narrow, by our tests."], "caution": "Some of these results are doubtful; see the notes after them.", "values": {"electron_mass_mₑ": 0.78, "electron_masses_by_direction_mₑ": {"in the ab plane": 1.7, "along c": 0.37}, "electron_density_of_states_mass_mₑ": 1.6, "effective_density_of_conduction_states_at_300_K_per_cm3": 4.9e+19, "conduction_bottom_at": "near k = (0, 0, 0.35)", "distance_to_the_next_conduction_band_eV": 0.15, "hole_mass_mₑ": 1.2, "hole_masses_by_direction_mₑ": {"in the ab plane": 1.1, "along c": 1.3}, "hole_density_of_states_mass_mₑ": 1.7, "effective_density_of_valence_states_at_300_K_per_cm3": 5.7e+19, "valence_top_at": "K", "distance_to_the_next_valence_band_eV": 0.24}, "structure": {"cell": {"a": 6.742, "c": 7.355}, "sites": [["Cs", "2c", "1/3", "2/3", 0.25], ["Rb", "2a", 0, 0, 0], ["Au", "2d", "1/3", "2/3", 0.75], ["H", "6h", 0.814, 0.628, 0.25]], "relaxed_in": "r²SCAN", "starting_structure": "a calculated one from the Alexandria database"}, "ground_state": {"method": "r²SCAN", "program": "dft", "energy_above_hull_meV_per_atom": 42, "magnetic_order": "none"}, "notes_on_the_results": {"notes": ["A check of the slopes at some points suggests that the interpolation makes the electrons about 8% too light."]}, "run_times": {"this_property": ["r²SCAN single point with band energies, 2 runs (12 atoms, 48 k-points): 8 s (bands at 1 k-point) and 10 s (bands at 28 k-points) on 4 vCPUs (Intel Xeon).", "r²SCAN single point with band energies, 5 runs (12 atoms, 48 k-points): from 8 s to 15 s (both of those: bands at 320 k-points) on 16 vCPUs, summing to 56 s.", "BoltzTraP2, band interpolation and Boltzmann transport (12 atoms, 6 bands, 534 irreducible k-points): 28 s on 4 vCPUs (AMD EPYC).", "Together these used 18 vCPU-minutes."]}}